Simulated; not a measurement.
{"formula": "NaAsSe2", "space_group": "Pbca", "property": "relaxed structure and ground state", "method": {"name": "PBEsol", "program": "VASP 6.6.1", "in_general": "The crystal is relaxed with density functional theory in VASP, a plane-wave PAW code, using PBEsol, a GGA functional, with spin. DFT starts from a learned potential's guess (PET-MAD or PET-OMat) where that lies near the starting structure, and from the starting structure too where the guess goes far. A few collinear magnetic orders are tried wherever a moment survives, and the relaxation keeps the starting symmetry unless such an order lowers it. All this is at 0 K, for perfectly ordered crystals, without zero-point energy, spin–orbit coupling, a Hubbard U or long-range dispersion forces. VASP gives the energies, forces and stresses, and our own optimiser moves the atoms and the cell, with the stress corrected for the finite cutoff."}, "structure": {"cell": {"a": 5.744, "b": 24.226, "c": 11.762}, "sites": [["Na", "8c", 0.2166, 0.2508, 0.1239], ["Na", "8c", 0.2432, 0.4986, 0.625], ["As", "8c", 0.216, 0.6101, 0.8537], ["As", "8c", 0.2412, 0.1409, 0.354], ["Se", "8c", 0.1727, 0.1247, 0.1488], ["Se", "8c", 0.2165, 0.2364, 0.3736], ["Se", "8c", 0.2163, 0.1255, 0.6483], ["Se", "8c", 0.2434, 0.5147, 0.8745]], "relaxed_in": "PBEsol", "starting_structure": "a measured one from the Crystallography Open Database", "before_relaxation": {"space_group": "Pbca", "cell": {"a": 5.83, "b": 24.27, "c": 11.82}, "sites": [["Na", "8c", 0.199, 0.2481, 0.1247], ["Na", "8c", 0.2401, 0.5007, 0.6266], ["As", "8c", 0.2122, 0.6122, 0.8565], ["As", "8c", 0.2252, 0.1385, 0.3559], ["Se", "8c", 0.1426, 0.1219, 0.1553], ["Se", "8c", 0.2031, 0.2331, 0.3734], ["Se", "8c", 0.2068, 0.1284, 0.6553], ["Se", "8c", 0.2405, 0.5182, 0.8761]]}}, "values": {"volume_Å3_per_atom": 25.58, "density_g_per_cm3": 4.15, "formation_energy_eV_per_atom": -0.51, "band_gap_eV": 1.01, "least_direct_gap_eV": 1.07, "magnetic_order": "none"}, "measured": ["Measured at an unlisted temperature: a = 5.830 Å, b = 24.270 Å and c = 11.820 Å (Eisenmann and Schäfer, Zeitschrift für anorganische und allgemeine Chemie 456, 87, 1979; COD 1527333). The relaxed volume is 2.1% smaller. In the measured cell, the relaxed fractional coordinates put every atom within 0.21 Å of its measured place."], "notes_on_the_results": {"notes": ["Relaxed NaAsSe₂: space group Pbca, 64 atoms in the primitive cell, 25.58 Å³ per atom, 4.15 g/cm³", "Neighbours: Na1 and Na2 have 6 Se at 2.89 to 3.09 Å [NaSe₆ octahedron, angles 77 to 105°]. As1 and As2 have 3 Se at 2.33 to 2.51 Å [AsSe₃ trigonal pyramid]. Se1 and Se3 have 2 As at 2.47 to 2.51 Å (98° apart) and 2 Na at 3.01 to 3.09 Å. Se2 and Se4 have 1 As at 2.33 Å and 4 Na at 2.89 to 2.97 Å.", "Formation energy: −0.510 eV per atom, from bcc Na (space group Im-3m), grey As (space group R-3m) and trigonal Se (space group P3_121).", "Magnetism: no moments survive from a start with parallel spins.", "Band gap (PBEsol): 1.01 eV, indirect, from a point near k = (0.33, 0, 0) to a point near k = (0.42, 0.02, 0.01). At their nearest, the two edges' k-points lie 0.09 Å⁻¹ apart. The least direct gap is 1.07 eV, at a point near k = (0.4, 0.02, 0.01). Here k is in the reciprocal axes of the conventional cell."]}, "run_times": {"this_calculation": ["The learned potential PET-MAD, first guess at the structure, which DFT may not use (64 atoms): 12 s on 4 vCPUs (Intel Xeon).", "VASP, PBEsol single point, 2 runs (64 atoms): 8.8 min (12 k-points) and 9.6 min (6 k-points, spin-polarised, light settings) on 32 vCPUs (AMD EPYC).", "The learned potential PET-OMat, finite-difference Hessian to precondition DFT's relaxation, 2 runs (64 atoms): 13 to 14 s each on 4 vCPUs.", "VASP, PBEsol relaxation, 2 runs (64 atoms, 5 steps): 23 min (6 k-points) and 30 min (8 k-points) on 32 vCPUs (AMD EPYC).", "VASP, PBEsol single point with band energies (64 atoms, 8 k-points, bands at 203 k-points): 2.8 h on 32 vCPUs (AMD EPYC).", "Together these used 127 vCPU-hours."]}}